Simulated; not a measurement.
{"formula": "Y4PdBi", "space_group": "P2_1/m", "property": "magnetic ground state among collinear orders", "method": {"name": "r²SCAN", "program": "dft", "known_error": "On metals with no moment on V to Ni or in an f shell in our tests, it told rightly whether a magnet has a net moment or is an antiferromagnet in 4 of 7, gave moments to 7 of 18 that have no magnetic order, and made weak magnets' moments several times too large. Its competing phases and elements may have used any of our builds. Put on one zero, their energies agreed within 0.13 meV per atom in nine of ten, but about one magnetic run in fifty ended in another state."}, "notes": ["The moments are spins alone, and a site's is that within a sphere whose radius is about 0.4 of its atom's shortest bond.", "A label such as Y2 counts that element's sites, in the structure's order.", "The values with spin–orbit coupling rest on a further run, with no atom moved and the spins started along c. All the others leave it out."], "caution": "Some of these results are doubtful; see the notes after them.", "values": {"magnetic_order": "ferromagnetic", "kind_of_order_is_decided_in_this_method": false, "net_moment_μB_per_formula_unit": 0.46, "magnetisation_T": 0.031, "site_moments_μB": {"Y2": 0.1, "Y3": 0.03}, "spin_polarisation_at_fermi_level_percent": -1, "with_spin_orbit": {"net_spin_moment_μB_per_formula_unit": 0.44}, "without_it_on_the_same_k_points": {"net_spin_moment_μB_per_formula_unit": 0.47}, "list_of_orders": [{"order": "parallel spins", "energy_meV_per_magnetic_atom": 0}, {"order": "no moments", "energy_meV_per_magnetic_atom": 5.7}]}, "structure": {"cell": {"a": 6.268, "b": 6.708, "c": 8.646, "beta": 109.2}, "sites": [["Y", "2e", 0.0651, 0.25, 0.4031], ["Y", "2e", 0.1068, 0.25, 0.8889], ["Y", "4f", 0.4948, 0.0005, 0.2924], ["Pd", "2e", 0.7651, 0.25, 0.5712], ["Bi", "2e", 0.7047, 0.25, 0.0458]], "relaxed_in": "r²SCAN", "starting_structure": "a calculated one from the Alexandria database"}, "ground_state": {"method": "r²SCAN", "program": "dft", "energy_above_hull_meV_per_atom": 62}, "notes_on_the_results": {"notes": ["By their coarse meshes of k-points, the list's energies can be several meV off.", "The polarisation is averaged over about 0.1 eV, and is negative since it favours the minority spin.", "The magnetic order is undecided, since the lowest states are too close to rank with confidence. One of them has no moments, and the values are for another. DFT often gives a metal weak moments that the real one lacks, so this one's may not be real.", "No state is clearly lower than this one, of those found from seven collinear starts. The list's distances and energies, per magnetic atom, are from rougher runs with fewer k-points, on the structure relaxed from parallel spins. With the full k-points, and relaxed only where that promised a gain, the best other state lies 4.0 meV per magnetic atom higher. Most of the moment lies outside the spheres of the atoms that count as magnetic, so these energies aren't couplings between those atoms' spins. One rougher run, whose opposed spins are slight within the atomic spheres, ended 1.6 meV per magnetic atom below parallel spins, and isn't counted among the other states. The atoms that count as magnetic here are 1/4 of the Y."]}}